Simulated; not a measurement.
{"formula": "InAlF6", "space_group": "C2/m", "property": "Bader charges", "method": {"name": "r²SCAN+rVV10, with Bader's analysis of the density", "program": "our DFT code", "known_error": "In our tests on over 100 crystals, our DFT code's and VASP's mean charges of an element differed by 0.01 e in the median, and by about 0.3 e at most, in perchlorates, where our DFT code's match a calculation with all the electrons."}, "notes": ["A Bader charge is not an oxidation state: in a salt it's usually smaller, and in an alloy it also counts how the atoms share the space.", "Our own script averages the atoms' charges, and gives any maximum of the density on a bond between two like atoms of a non-metal or metalloid to those atoms.", "The remaining notes are on the crystal's structure and ground state.", "The gap of a halide in r²SCAN+rVV10 is typically 25 to 35% too narrow, by our tests."], "caution": "The crystal's structure or ground state is in some doubt; see the notes after the results.", "structure": {"cell": {"a": 4.964, "b": 8.056, "c": 4.855, "beta": 103.02}, "sites": [["In", "2a", 0, 0, 0], ["Al", "2d", 0, 0.5, 0.5], ["F", "4i", 0.2487, 0, 0.7135], ["F", "8j", 0.2063, 0.3485, 0.7353]], "relaxed_in": "r²SCAN+rVV10", "starting_structure": "a calculated one from the Alexandria database"}, "values": {"mean_charges_e": {"In": 2.25, "Al": 2.64, "F": -0.81}, "mean_basin_volumes_Å3": {"In": 11.3, "Al": 3.0, "F": 13.4}}, "ground_state": {"method": "r²SCAN+rVV10", "program": "our DFT code", "energy_above_hull_meV_per_atom": 80, "magnetic_order": "none"}, "notes_on_the_results": {"notes": ["The remaining notes are on the crystal's structure and ground state.", "Another structure of this formula, one from Alexandria in space group R-3, lies 77 meV per atom below the crystal."]}, "run_times": {"this_property": ["Our DFT code, r²SCAN+rVV10 single point with Bader charges (8 atoms, 432 k-points): 17 s on 4 vCPUs (Intel Xeon)."]}}